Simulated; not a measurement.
{"formula": "Ba2EuSbO6", "space_group": "Fm-3m", "property": "permittivity and refractive index", "units": {}, "notes": ["The starting structure is a measured one from the Crystallography Open Database, with 10 atoms in the primitive cell.", "Each ground state has the lowest of a few collinear magnetic orders, which needn't be the real crystal's.", "A method without structure_from relaxed the crystal itself. Its time sums all of its runs on this crystal, with any search of magnetic orders. A method with structure_from starts from that ground state, whose runs its time leaves out, and so does one with relaxed_again_from, which then relaxes the crystal by its own method. Runs on elements and free atoms, which many crystals share, are mostly left out too. Machines differ, so like runs' times can differ severalfold. K-points are counted before symmetry."], "caution": "Some of these results are doubtful; see the notes after them.", "calculated": {"hybrid functionals": [{"method": "B3LYP", "program": "dft", "structure_from": "B3LYP", "calculation": "the dielectric response", "magnetic_order_of_its_ground_state": "antiferromagnetic", "qualified_as": {"refractive index": "of the electrons alone, at long wavelengths", "birefringence": "of the electrons alone, at long wavelengths; in size"}, "caution": "Some of these results are doubtful; see the notes after them.", "values": {"static permittivity": 24.1, "electronic permittivity": 3.88, "refractive index": 1.97, "birefringence": 0.00791}, "details": {"static permittivity": "a mean over directions, with 23.5 along a, 25.9 across it in the plane of a and b, and 22.9 normal to that of the calculated C2/m cell", "electronic permittivity": "a mean over directions, with 3.89 along a, 3.87 across it in the plane of a and b, and 3.89 normal to that of the calculated C2/m cell"}, "vCPU_hours": 66, "longest_run": "B3LYP DFPT Γ-point phonons with their ground state (20 atoms, 15 k-points, spin-polarised): 1.7 h on 32 vCPUs (Intel Xeon)", "notes_on_the_results": {"notes": ["Its relaxed structure has space group C2/m.", "The lowest frequency is too near zero to tell whether the crystal would distort, since for such a vibration a real one under 20 cm⁻¹ can't be told from an imaginary one."]}}, {"method": "HSE06", "program": "dft", "structure_from": "r²SCAN", "calculation": "the dielectric response", "magnetic_order_of_its_ground_state": "ferromagnetic, undecided", "qualified_as": {"electronic permittivity": "on the structure from r²SCAN", "refractive index": "on the structure from r²SCAN, of the electrons alone, at long wavelengths", "birefringence": "on the structure from r²SCAN, of the electrons alone, at long wavelengths; in size"}, "caution": "Some of these results are doubtful; see the notes after them.", "values": {"electronic permittivity": 3.88, "refractive index": 1.97, "birefringence": 0.0}, "vCPU_hours": 1.3, "longest_run": "HSE06 DFPT permittivity and Born charges with their ground state (10 atoms, 4×4×4 k-mesh, spin-polarised): 2.3 min on 32 vCPUs (AMD EPYC)", "notes_on_the_results": {"notes": ["A vibration at Γ is imaginary, at 70i cm⁻¹, so in r²SCAN the crystal would distort, unless zero-point motion or heat holds it."]}}, {"method": "HSE06", "program": "dft", "structure_from": "HSE06", "calculation": "the dielectric response", "magnetic_order_of_its_ground_state": "antiferromagnetic", "qualified_as": {"refractive index": "of the electrons alone, at long wavelengths", "birefringence": "of the electrons alone, at long wavelengths; in size"}, "values": {"static permittivity": 23.2, "electronic permittivity": 3.88, "refractive index": 1.97, "birefringence": 0.00709}, "details": {"static permittivity": "a mean over directions, with 22.6 along a, 24.8 across it in the plane of a and b, and 22.2 normal to that of the calculated C2/m cell", "electronic permittivity": "a mean over directions, with 3.89 along a, 3.87 across it in the plane of a and b, and 3.89 normal to that of the calculated C2/m cell"}, "vCPU_hours": 53, "longest_run": "HSE06 DFPT Γ-point phonons with their ground state (20 atoms, 15 k-points, spin-polarised): 76 min on 32 vCPUs (AMD EPYC)", "notes_on_the_results": {"notes": ["Its relaxed structure has space group C2/m."]}}, {"method": "HSE06", "program": "dft", "structure_from": "r²SCAN+rVV10", "calculation": "the dielectric response", "magnetic_order_of_its_ground_state": "ferromagnetic, undecided", "qualified_as": {"electronic permittivity": "on the structure from r²SCAN+rVV10", "refractive index": "on the structure from r²SCAN+rVV10, of the electrons alone, at long wavelengths", "birefringence": "on the structure from r²SCAN+rVV10, of the electrons alone, at long wavelengths; in size"}, "values": {"electronic permittivity": 3.89, "refractive index": 1.97, "birefringence": 0.0}, "vCPU_hours": 3.9, "longest_run": "HSE06 DFPT permittivity and Born charges with their ground state (10 atoms, 4×4×4 k-mesh, spin-polarised): 7.2 min on 32 vCPUs (AMD EPYC)", "notes_on_the_results": {"notes": ["A vibration at Γ is imaginary, at 73i cm⁻¹, so in r²SCAN+rVV10 the crystal would distort, unless zero-point motion or heat holds it."]}}, {"method": "HSE06", "program": "dft", "structure_from": "r²SCAN+D3", "calculation": "the dielectric response", "magnetic_order_of_its_ground_state": "ferromagnetic, undecided", "qualified_as": {"electronic permittivity": "on the structure from r²SCAN+D3", "refractive index": "on the structure from r²SCAN+D3, of the electrons alone, at long wavelengths", "birefringence": "on the structure from r²SCAN+D3, of the electrons alone, at long wavelengths; in size"}, "caution": "Some of these results are doubtful; see the notes after them.", "values": {"electronic permittivity": 3.88, "refractive index": 1.97, "birefringence": 0.0}, "vCPU_hours": 1.8, "longest_run": "HSE06 DFPT permittivity and Born charges with their ground state (10 atoms, 4×4×4 k-mesh, spin-polarised): 3.1 min on 32 vCPUs (Intel Xeon)", "notes_on_the_results": {"notes": ["A vibration at Γ is imaginary, at 73i cm⁻¹, so in r²SCAN+D3 the crystal would distort, unless zero-point motion or heat holds it."]}}, {"method": "HSE06", "program": "dft", "structure_from": "r²SCAN+D4", "calculation": "the dielectric response", "magnetic_order_of_its_ground_state": "ferromagnetic, undecided", "qualified_as": {"electronic permittivity": "on the structure from r²SCAN+D4", "refractive index": "on the structure from r²SCAN+D4, of the electrons alone, at long wavelengths", "birefringence": "on the structure from r²SCAN+D4, of the electrons alone, at long wavelengths; in size"}, "caution": "Some of these results are doubtful; see the notes after them.", "values": {"electronic permittivity": 3.88, "refractive index": 1.97, "birefringence": 0.0}, "vCPU_hours": 1.2, "longest_run": "HSE06 DFPT permittivity and Born charges with their ground state (10 atoms, 4×4×4 k-mesh, spin-polarised): 2.1 min on 32 vCPUs (AMD EPYC)", "notes_on_the_results": {"notes": ["A vibration at Γ is imaginary, at 74i cm⁻¹, so in r²SCAN+D4 the crystal would distort, unless zero-point motion or heat holds it."]}}, {"method": "PBE0", "program": "dft", "structure_from": "PBE0", "calculation": "the dielectric response", "magnetic_order_of_its_ground_state": "antiferromagnetic", "qualified_as": {"refractive index": "of the electrons alone, at long wavelengths", "birefringence": "of the electrons alone, at long wavelengths; in size"}, "values": {"static permittivity": 22.9, "electronic permittivity": 3.87, "refractive index": 1.97, "birefringence": 0.00655}, "details": {"static permittivity": "a mean over directions, with 22.4 along a, 24.4 across it in the plane of a and b, and 21.9 normal to that of the calculated C2/m cell", "electronic permittivity": "a mean over directions, with 3.87 along a, 3.85 across it in the plane of a and b, and 3.87 normal to that of the calculated C2/m cell", "refractive index": "a mean over directions, with 1.97 along a, 1.96 across it in the plane of a and b, and 1.97 normal to that of the calculated C2/m cell"}, "vCPU_hours": 87, "longest_run": "PBE0 DFPT Γ-point phonons with their ground state (20 atoms, 15 k-points, spin-polarised): 1.9 h on 32 vCPUs (Intel Xeon)", "notes_on_the_results": {"notes": ["Its relaxed structure has space group C2/m."]}}]}, "without_a_value": [{"methods": ["a repeat of the dielectric response, on r²SCAN"], "why": "It ran, and gave no value of this that we count. Its report says: Permittivity: no result. "}, {"methods": ["the dielectric response, on HSE06+D3"], "why": "It ran, and gave no value of this that we count. Its report says: Permittivity: no result. Its electrons found their state only from a start with a U, so the response's own runs could settle in another."}, {"methods": ["the dielectric response, on HSEsol"], "why": "It gave no result. The electrons, or their response, did not reach self-consistency."}, {"methods": ["the dielectric response, on r²SCANh"], "why": "It ran, and gave no value of this that we count. Its report says: A magnet's response isn't set up here in r²SCANh."}, {"methods": ["the dielectric response, on r²SCAN0"], "why": "It ran, and gave no value of this that we count. Its report says: A magnet's response isn't set up here in r²SCAN0."}, {"methods": ["the dielectric response, on LDA"], "why": "Our set-up doesn't run it: A permittivity needs an insulator, and this crystal has no gap, or almost none. That goes by its ground state in LDA, and not by the real crystal."}, {"methods": ["the dielectric response, on PBEsol"], "why": "Our set-up doesn't run it: A permittivity needs an insulator, and this crystal has no gap, or almost none. That goes by its ground state in PBEsol, and not by the real crystal."}, {"methods": ["the dielectric response, on RPBE"], "why": "Our set-up doesn't run it: A permittivity needs an insulator, and this crystal has no gap, or almost none. That goes by its ground state in RPBE, and not by the real crystal."}, {"methods": ["the dielectric response, on revPBE"], "why": "Our set-up doesn't run it: A permittivity needs an insulator, and this crystal has no gap, or almost none. That goes by its ground state in revPBE, and not by the real crystal."}, {"methods": ["the dielectric response, on BLYP"], "why": "Our set-up doesn't run it: A permittivity needs an insulator, and this crystal has no gap, or almost none. That goes by its ground state in BLYP, and not by the real crystal."}, {"methods": ["the dielectric response, on revPBE+D3"], "why": "Our set-up doesn't run it: A permittivity needs an insulator, and this crystal has no gap, or almost none. That goes by its ground state in revPBE+D3, and not by the real crystal."}, {"methods": ["the dielectric response, on PBE"], "why": "Our set-up doesn't run it: A permittivity needs an insulator, and this crystal has no gap, or almost none. That goes by its ground state in PBE, and not by the real crystal."}, {"methods": ["the dielectric response, on PBE+D3"], "why": "Our set-up doesn't run it: A permittivity needs an insulator, and this crystal has no gap, or almost none. That goes by its ground state in PBE+D3, and not by the real crystal."}], "notes_on_the_results": {"notes_on_several_methods": [{"methods": ["HSE06, on the structure from r²SCAN", "HSE06, on the structure from r²SCAN+rVV10", "HSE06, on the structure from r²SCAN+D3", "HSE06, on the structure from r²SCAN+D4"], "note": "The static permittivity is too unsure to count as a result."}]}}